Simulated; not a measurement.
{"formula": "C12H11NO3", "space_group": "P-1", "property": "electric field gradients and quadrupole couplings", "method": {"name": "r²SCAN+rVV10", "program": "dft", "known_error": "In our tests on 74 crystals, 83 quadrupole couplings of various elements lay typically 10% from the measured ones, and within 25% four times in five, though small ones can be far off."}, "notes": ["The gradients are for atoms at rest. Vzz is the tensor's principal value of largest size. A coupling is the size of eQVzz/h, for the isotope's tabulated quadrupole moment Q (Stone, IAEA, INDC(NDS)-0833, 2021). A site's number counts its element's sites in the structure's order.", "Our tests had no ²H, and no ¹⁴N in a molecule. Where water or a CH₃, NH₃ or NH₄ group turns, a measured coupling is an average, and can be far smaller.", "The remaining notes are on the crystal's structure and ground state.", "In a crystal of molecules, the gap in r²SCAN+rVV10 was typically 35 to 45% narrower than by G₀W₀ in our tests."], "caution": "Some of these results are doubtful; see the notes after them.", "values": {"sites": {"C1": {"Vzz_1e21_V_per_m2": 3.03, "asymmetry": 0.13}, "C2": {"Vzz_1e21_V_per_m2": -4.41, "asymmetry": 0.89}, "C3": {"Vzz_1e21_V_per_m2": 2.33, "asymmetry": 0.34}, "C4": {"Vzz_1e21_V_per_m2": 2.94, "asymmetry": 0.84}, "C5": {"Vzz_1e21_V_per_m2": -3.03, "asymmetry": 0.07}, "C6": {"Vzz_1e21_V_per_m2": -0.26, "asymmetry": 0.74}, "C7": {"Vzz_1e21_V_per_m2": 1.09, "asymmetry": 0.61}, "C8": {"Vzz_1e21_V_per_m2": 2.63, "asymmetry": 0.14}, "C9": {"Vzz_1e21_V_per_m2": 3.36, "asymmetry": 0.12}, "C10": {"Vzz_1e21_V_per_m2": 2.55, "asymmetry": 0.44}, "C11": {"Vzz_1e21_V_per_m2": 4.45, "asymmetry": 0.15}, "C12": {"Vzz_1e21_V_per_m2": 3.01, "asymmetry": 0.15}, "H1": {"Vzz_1e21_V_per_m2": 2.9, "asymmetry": 0.06, "isotope": "2H", "quadrupole_coupling_size_MHz": 0.2, "highest_NQR_line_MHz": 0.153}, "H2": {"Vzz_1e21_V_per_m2": 2.75, "asymmetry": 0.04, "isotope": "2H", "quadrupole_coupling_size_MHz": 0.19, "highest_NQR_line_MHz": 0.145}, "H3": {"Vzz_1e21_V_per_m2": 2.87, "asymmetry": 0.1, "isotope": "2H", "quadrupole_coupling_size_MHz": 0.198, "highest_NQR_line_MHz": 0.153}, "H4": {"Vzz_1e21_V_per_m2": 2.7, "asymmetry": 0.03, "isotope": "2H", "quadrupole_coupling_size_MHz": 0.187, "highest_NQR_line_MHz": 0.142}, "H5": {"Vzz_1e21_V_per_m2": 2.89, "asymmetry": 0.15, "isotope": "2H", "quadrupole_coupling_size_MHz": 0.2, "highest_NQR_line_MHz": 0.157}, "H6": {"Vzz_1e21_V_per_m2": 2.51, "asymmetry": 0.08, "isotope": "2H", "quadrupole_coupling_size_MHz": 0.174, "highest_NQR_line_MHz": 0.134}, "H7": {"Vzz_1e21_V_per_m2": 2.88, "asymmetry": 0.07, "isotope": "2H", "quadrupole_coupling_size_MHz": 0.199, "highest_NQR_line_MHz": 0.153}, "H8": {"Vzz_1e21_V_per_m2": 2.64, "asymmetry": 0.05, "isotope": "2H", "quadrupole_coupling_size_MHz": 0.183, "highest_NQR_line_MHz": 0.139}, "H9": {"Vzz_1e21_V_per_m2": 2.79, "asymmetry": 0.05, "isotope": "2H", "quadrupole_coupling_size_MHz": 0.193, "highest_NQR_line_MHz": 0.147}, "H10": {"Vzz_1e21_V_per_m2": 2.88, "asymmetry": 0.06, "isotope": "2H", "quadrupole_coupling_size_MHz": 0.199, "highest_NQR_line_MHz": 0.152}, "H11": {"Vzz_1e21_V_per_m2": 2.88, "asymmetry": 0.06, "isotope": "2H", "quadrupole_coupling_size_MHz": 0.199, "highest_NQR_line_MHz": 0.153}, "O1": {"Vzz_1e21_V_per_m2": 12.3, "asymmetry": 0.25, "isotope": "17O", "quadrupole_coupling_size_MHz": 7.61, "highest_NQR_line_MHz": 2.26}, "O2": {"Vzz_1e21_V_per_m2": -13.3, "asymmetry": 0.49, "isotope": "17O", "quadrupole_coupling_size_MHz": 8.24, "highest_NQR_line_MHz": 2.37}, "O3": {"Vzz_1e21_V_per_m2": -16.2, "asymmetry": 0.02, "isotope": "17O", "quadrupole_coupling_size_MHz": 10.1, "highest_NQR_line_MHz": 3.02}, "N": {"Vzz_1e21_V_per_m2": -8.08, "asymmetry": 0.08, "Vzz_axis": "at 90° to its shortest bond (to C)", "isotope": "14N", "quadrupole_coupling_size_MHz": 3.99, "highest_NQR_line_MHz": 3.08}}}, "structure": {"cell": {"a": 6.503, "b": 6.978, "c": 11.154, "alpha": 102.86, "beta": 98.59, "gamma": 101.73}, "sites": [["C", "2i", 0.0312, 0.0602, 0.3624], ["C", "2i", 0.0524, 0.4887, 0.2869], ["C", "2i", 0.0588, 0.0606, 0.7581], ["C", "2i", 0.071, 0.7136, 0.9351], ["C", "2i", 0.0725, 0.8959, 0.1555], ["C", "2i", 0.0951, 0.4124, 0.1709], ["C", "2i", 0.2199, 0.6058, 0.3982], ["C", "2i", 0.2518, 0.1383, 0.4007], ["C", "2i", 0.2586, 0.3029, 0.001], ["C", "2i", 0.2955, 0.9744, 0.1937], ["C", "2i", 0.2999, 0.4303, 0.1352], ["C", "2i", 0.3821, 0.0941, 0.3153], ["H", "2i", 0.0732, 0.9079, 0.5726], ["H", "2i", 0.1709, 0.5786, 0.4834], ["H", "2i", 0.2306, 0.1225, 0.784], ["H", "2i", 0.2425, 0.7676, 0.4033], ["H", "2i", 0.2464, 0.6095, 0.7766], ["H", "2i", 0.32, 0.3946, 0.9402], ["H", "2i", 0.3195, 0.2312, 0.4957], ["H", "2i", 0.3399, 0.1796, 0.9968], ["H", "2i", 0.3717, 0.5675, 0.389], ["H", "2i", 0.3986, 0.9416, 0.1285], ["H", "2i", 0.4453, 0.8462, 0.6571], ["O", "2i", 0.1454, 0.5395, 0.695], ["O", "2i", 0.2656, 0.7579, 0.9349], ["O", "2i", 0.4782, 0.5278, 0.1956], ["N", "2i", 0.0252, 0.2253, 0.9656]], "relaxed_in": "r²SCAN+rVV10", "starting_structure": "a measured one from the Crystallography Open Database"}, "ground_state": {"method": "r²SCAN+rVV10", "program": "dft", "energy_above_hull_meV_per_atom": 188, "magnetic_order": "none"}, "notes_on_the_results": {"notes": ["By Löwdin's projections, N's p orbital along the axis of Vzz holds 1.56 electrons, and the two across it 1.18 each on average. These counts move charge from anions to cations, so they compare only between sites with like neighbours, and to about 0.03 electron. In our tests such counts followed large changes of a gradient, but not always those of about 10%.", "Where the asymmetry is near 1, Vzz's sign and axis say little."]}, "run_times": {"this_property": ["r²SCAN+rVV10 single point with electric field gradients (54 atoms, 90 k-points): 22 s on 16 vCPUs (Intel Xeon).", "r²SCAN+rVV10 single point (54 atoms, 90 k-points): 77 s on 16 vCPUs (Intel Xeon).", "Together these used 26 vCPU-minutes."]}}